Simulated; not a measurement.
{"formula": "C10H10HgI2N4", "space_group": "P-1", "property": "effective masses", "method": {"name": "r²SCAN+rVV10 without spin–orbit coupling or phonons, as the bare bands' conductivity masses, averaged over each edge's carriers at 300 K", "program": "The DFT code and BoltzTraP2 26.3.1"}, "notes": ["A carrier's mass is the harmonic mean over directions.", "The distance to the next band is the least at one k-point, among the states within 0.1 eV of the edge.", "Spin–orbit coupling on its heavy atoms can change the masses markedly.", "Values are capped at 50 mₑ. A heavier mass is only rough, and the interpolation's noise can make it far too light.", "Coordinates of k are in the reciprocal axes of the conventional cell.", "The remaining notes are on the crystal's structure and ground state.", "With spin–orbit coupling a gap in r²SCAN+rVV10 is usually too narrow, so it needn't be nearer the real one than the gap without."], "caution": "Some of these results are doubtful; see the notes after them.", "values": {"electron_mass_mₑ": 4.9, "electron_masses_by_direction_mₑ": {"at 3° from [011]": 2.3, "at 6° from the normal to the bc plane": 5.6, "at 5° from [01−1]": "over 50"}, "electron_density_of_states_mass_mₑ": 5.9, "effective_density_of_conduction_states_at_300_K_per_cm3": 3.6e+20, "conduction_bottom_at": "Γ", "distance_to_the_next_conduction_band_eV": 0.05, "hole_mass_mₑ": 3.1, "hole_masses_by_direction_mₑ": {"at 19° from [1−1−1]": 1.3, "at 19° from [111]": 5.3, "at 14° from b": 40}, "hole_density_of_states_mass_mₑ": 4.6, "effective_density_of_valence_states_at_300_K_per_cm3": 2.5e+20, "valence_top_at": "zone-boundary point k = (0, 0.5, −0.5)", "distance_to_the_next_valence_band_eV": 0.01}, "structure": {"cell": {"a": 7.247, "b": 10.312, "c": 10.6, "alpha": 115.02, "beta": 92.2, "gamma": 100.92}, "sites": [["Hg", "2i", 0.2035, 0.1786, 0.1077], ["C", "2i", 0.0956, 0.8219, 0.4599], ["C", "2i", 0.1069, 0.8225, 0.3289], ["C", "2i", 0.12, 0.7003, 0.4789], ["C", "2i", 0.1421, 0.7023, 0.2168], ["C", "2i", 0.1553, 0.5789, 0.367], ["C", "2i", 0.1677, 0.5801, 0.236], ["C", "2i", 0.2995, 0.3483, 0.9207], ["C", "2i", 0.3497, 0.4632, 0.7543], ["C", "2i", 0.3649, 0.1375, 0.8011], ["C", "2i", 0.3903, 0.2145, 0.7212], ["N", "2i", 0.2122, 0.4565, 0.1306], ["N", "2i", 0.2521, 0.4687, 0.0201], ["N", "2i", 0.309, 0.2217, 0.924], ["N", "2i", 0.3494, 0.3469, 0.7976], ["H", "2i", 0.0683, 0.9164, 0.5477], ["H", "2i", 0.0907, 0.9178, 0.3141], ["H", "2i", 0.113, 0.7012, 0.5812], ["H", "2i", 0.153, 0.7024, 0.1153], ["H", "2i", 0.1776, 0.4837, 0.3798], ["H", "2i", 0.2179, 0.439, 0.6873], ["H", "2i", 0.3862, 0.0291, 0.7769], ["H", "2i", 0.4684, 0.4701, 0.6959], ["H", "2i", 0.4345, 0.1859, 0.6186], ["H", "2i", 0.3627, 0.5665, 0.8472], ["I", "2i", 0.1943, 0.8513, 0.9285], ["I", "2i", 0.3864, 0.2349, 0.3574]], "relaxed_in": "r²SCAN+rVV10", "starting_structure": "a measured one from the Crystallography Open Database"}, "ground_state": {"method": "r²SCAN+rVV10", "program": "dft", "energy_above_hull_meV_per_atom": 260, "magnetic_order": "none"}, "notes_on_the_results": {"notes": ["The conduction band comes within 0.02 eV of its bottom at the zone-boundary point k = (0, 0.5, −0.5) too.", "Electrons, whose edge lies at Γ: 2.32 mₑ at 3° from [011], 5.59 at 6° from the normal to the bc plane and 130 at 5° from [01−1], with a harmonic mean of 4.86. Their band comes within 0.02 eV of that edge at the zone-boundary point k = (0, 0.5, −0.5), where the gap counts as direct. Their density-of-states mass, with all bands and valleys, is 5.95 mₑ. At the edge's own wavevector, the next band lies 0.26 eV higher. Among the states within 0.1 eV of the edge, that vertical distance falls to about 0.05 eV.", "With spin–orbit coupling the conduction bottom is at a point near k = (0.05, −0.26, 0.26), so the electrons' masses may differ from these.", "The remaining notes are on the crystal's structure and ground state.", "Its volume ends 6% smaller than in the measured structure from which it began. The calculation leaves out thermal and zero-point expansion.", "In our tests on crystals of molecules, so narrow a gap in r²SCAN+rVV10 was typically 25 to 40% narrower than HSE06's, which may itself be too narrow."], "on_the_method": {"known_error": "We have no test on crystals of molecules or on bands as narrow as its electrons' and holes', whose masses depend strongly on the functional, and whose real carriers often hop as small polarons."}}, "run_times": {"this_property": ["r²SCAN+rVV10 single point with band energies, 7 runs (54 atoms, 18 k-points): from 12 s (bands at 1 k-point) to 1.9 min (bands at 293 k-points) on 16 vCPUs, summing to 8.5 min.", "BoltzTraP2, band interpolation and Boltzmann transport (54 atoms, 9 bands, 791 irreducible k-points): 23 s on 4 vCPUs (Intel Xeon).", "Together these used 2.3 vCPU-hours."]}}